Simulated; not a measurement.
{"formula": "BeGeN2", "space_group": "I-42d", "property": "point defect", "of": {"defect": "Sb on Ge's site"}, "method": {"name": "HSE06 supercell at one k-point, with the atoms held where r²SCAN left them after a search in PBEsol, and corrected for its size", "program": "VASP 6.6.1, with our DFT code for the band gap and the permittivities, and pydefect 0.10.1 for the correction"}, "notes": ["Charges from +1 to −1 were calculated, in a supercell of 96 atoms whose images lie 9.8 Å apart. There, at one mean-value k-point, away from Γ, VASP relaxed ten defect structures with PBEsol, and then, with r²SCAN, the best at each charge that the defect held. A relaxation stops, often at its first step in the second functional, once it is predicted to gain under 4 meV more in the first or 8 meV in the second, and that gain is counted. One that runs out of steps may have up to 50 meV left. The size correction (after Kumagai and Oba) uses a static permittivity of 8.9 to 9.5 by axis.", "Only the nearest neighbours are listed, so longer bonds may be left out.", "The remaining notes are on the crystal's structure and ground state.", "The gap in r²SCAN is typically 20 to 30% too narrow, by our tests."], "caution": "Some of these results are doubtful; see the notes after them.", "values": {"host_band_gap_eV": 4.46, "stable_charges": null, "transition_levels": [{"charges": "+1/0", "above_valence_band_eV": null, "below_conduction_band_eV": null}, {"charges": "0/-1", "above_valence_band_eV": null, "below_conduction_band_eV": null}]}, "structure": {"cell": {"a": 4.177, "c": 8.429}, "sites": [["Be", "4a", 0, 0, 0], ["Ge", "4b", 0, 0, 0.5], ["N", "8d", 0.2321, 0.25, 0.125]], "relaxed_in": "r²SCAN", "starting_structure": "a calculated one from the Alexandria database"}, "ground_state": {"method": "r²SCAN", "program": "our DFT code", "energy_above_hull_meV_per_atom": 0, "magnetic_order": "none"}, "notes_on_the_results": {"notes": ["VASP then ran HSE06 on four of the defect's structures and on the perfect cell, with the atoms held. Those are the states that were stable in r²SCAN or might become so, and the hybrid hasn't tested any other charge. The valence-band top is the perfect cell's highest level, moved by r²SCAN's step from its k-point to the true top, and the gap of 4.5 eV is HSE06's by our DFT code.", "As the Fermi level rises through the gap, the defect's charge seems to go from +1 to 0, then −1. (+1/0) isn't settled: at a charge of 0, the study in r²SCAN, with self-interaction taken out, traps its electron, and the hybrid binds it less than that study does, and by under 0.6 eV if at all, on a structure from that study. Whatever that state's energy, the charges +1 and −1 cross 3.93 eV above the valence-band top and 0.53 eV below the conduction-band bottom, so the donor level is at least that deep. (0/−1) isn't settled: at a charge of 0, the study in r²SCAN, with self-interaction taken out, traps its electron, and the hybrid binds it less than that study does, and by under 0.6 eV if at all, on a structure from that study. The charge of −1 may not be stable at all, since the state at a charge of 0 may lie lower.", "Counting from the valence-band top, the study from r²SCAN's energies, in the same gap, has (+1/0) at 3.34 eV. That study's energy at a charge of 0 isn't plain r²SCAN's, whose self-interaction tends to spread a carrier. The trapped electron's energy is taken from its orbital, as calculated in the same structure without that carrier. Not all of that study's levels are settled.", "At a charge of +1, it has 4 N at 1.97 Å, where Ge had 4 N at 1.86 Å. At a charge of −1, it has 4 N at 2.05 to 2.11 Å, where Ge had 4 N at 1.86 Å, and lies 0.3 Å off the site.", "With self-interaction taken out, the study in r²SCAN traps an electron 1.12 eV from the conduction-band bottom, at a charge of 0. Methods can differ by half an eV or more on such a carrier, even on one structure.", "These further numbers aren't settled. A state at a charge of 0 isn't counted, since a carrier is bound less than in r²SCAN with its self-interaction taken out. If it is counted, then by HSE06's own states, at +1, 0 and −1, (+1/0) lies 0.59 eV below the conduction-band bottom, and (0/−1) lies 0.46 eV below the conduction-band bottom.", "No starting structure put a second electron into the first one's distortion, so a state with two may lie lower than any here, which would deepen its level or add one.", "HSE06 often makes so wide a gap too narrow, by a few tenths of an eV or, in the widest, by over 2 eV, so levels may lie further from one edge or both than is given, and one just inside the true gap may be missed.", "Another form of this crystal is 3 meV per atom lower, so this one may be unstable to a distortion that this supercell can't hold."], "on_the_method": {"known_error": "Twenty donors' levels were 0.13 eV from measured ones on average, but the eight deeper than 0.1 eV were 0.3 off and the worst 1.2."}}, "run_times": {"this_property": ["Our DFT code, r²SCAN single point (8 atoms, 128 k-points): 6 s on 4 vCPUs (AMD EPYC).", "Our DFT code, HSE06 single point with band energies (8 atoms, 75 k-points, bands at 1 k-point): 10 s on 16 vCPUs (AMD EPYC).", "Our DFT code, r²SCAN single point with band energies (8 atoms, 245 k-points, bands at 4 k-points): 4 s on 4 vCPUs (AMD EPYC).", "Our DFT code, r²SCAN DFPT Γ-point phonons, permittivity and Born charges with their ground state (8 atoms, 128 k-points, further k-points of its own for the field's response): 21 s on 4 vCPUs (AMD EPYC).", "pydefect, finite-size charge corrections, 18 runs: 2 to 5 s each on 4 vCPUs (AMD EPYC), summing to 45 s.", "Its runs, timed or not, include those on the perfect crystal, and the semilocal search for the defect's structures."]}}